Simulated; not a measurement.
{"material": "amorphous SiO₂/largely crystalline HfO₂ with an oxide layer of 75% Mo and 25% Sc", "family": "dipole layers between amorphous silica and largely crystalline hafnia", "design": {"dopant": "Sc", "codopant": "Mo", "share": 75}, "added_cations_1e14_per_cm2": {"Mo": 5.44, "Sc": 1.81}, "method": "Learned potentials made this structure. NEP89 quenched the two films, and PET-MAD relaxed them, and then, with every mass set to 25 u, melted the middle of the stack at 5000 K, held it at 3200 K for 4.5 ps, cooled it to 1400 K in 9 ps and then to 100 K, and relaxed it. r²SCAN at 500 eV (PAW, Γ point, dipole correction) then relaxed it for up to 12 steps, towards 0.12 eV/Å. Atoms tagged 0 stayed where the potentials put them, and those tagged 2 moved as one body. The undoped stacks' and crystalline oxides' values were calculated beforehand in the DFT code, with the same PAW files. A threshold shift is the vacuum step of a blank, which is the same stack with a layer of HfO₂, less this stack's.", "check_against_measurements": "This method missed its check: for six elements, differences between mean shifts were 0.32 V off, where 0.25 was allowed and predicting no change gives 0.44. That supports a large change's direction, and not its size. The other quantities are unchecked. No measured shift was compared for Mo. Measured with Sc alone, in other stacks: −0.05 V for a whole film of its oxide, with fixed charge taken out (Adachi et al., ECS Transactions 11(4), 157, 2007).", "limits": "There is no silicon channel, gate metal or fixed charge, and the layer was put at the interface by hand. The potentials have no explicit long-range electrostatics. PET-MAD's energies favour large dipoles more than r²SCAN's do, so it probably exaggerates differences between layers. The slab's free faces can set its gap. The melt's height is fixed by an assumed volume for each oxide, which the added thickness mostly repeats.", "note": "This is one small glass. Its step scatters from glass to glass by 0.6 to 1.2 V, depending on the layer, so only the mean of many is a prediction. A state's shares are as the DFT code divides it among the atoms, and another division would give other shares.", "zero_of_the_shifts": "The blank only adds HfO₂ to HfO₂, which should shift nothing, yet its vacuum step lies 0.26 ± 0.05 V from that of the stack with no layer, for an unknown cause. So the zero of these shifts is unsure by about that much, and those from the blank were mostly more negative than the measured ones. This layer's mean shift is negative from the blank and positive from the stack with no layer, so the calculation doesn't show which way it moves a threshold.", "threshold_shift_of_all_cells_V": {"mean": -0.142, "standard_error": 0.07, "cells": 127, "mean_from_the_stack_with_no_layer": 0.121}, "r2SCAN": {"vacuum_step_hafnia_less_silica_eV": -1.436, "slab_gap_eV": 2.672, "highest_filled_state_shares": {"O": 0.95, "Si": 0.0, "Hf": 0.05, "Mo": 0.0, "Sc": 0.0}, "lowest_empty_state_shares": {"O": 0.37, "Si": 0.0, "Hf": 0.05, "Mo": 0.57, "Sc": 0.01}, "threshold_shift_V": -0.266, "largest_force_left_eV_per_angstrom": 0.083, "dopants": {"Mo": {"effective_coordination_number": 3.98, "oxygen_bond_angstrom": 1.778, "share_of_its_oxygens_on_Si": 0.12, "share_of_its_oxygens_on_Hf": 0.52}, "Sc": {"effective_coordination_number": 4.26, "oxygen_bond_angstrom": 1.989, "share_of_its_oxygens_on_Si": 0.33, "share_of_its_oxygens_on_Hf": 0.22}}, "Si_O_Si_bridges": 45, "oxygens_on_one_Si": 6, "O_O_bonds": 0}, "structure_from_the_learned_potentials": {"cell_angstrom": [10.5, 10.5, 30.0], "elements": "O O O O O Si Si Si Si O Si Si O O O O O O O O Si Si O O Si Si O O O O Si O O Si Si O O Si O O Si Si Si Si O Si O O O O O O Si Si O O O Si O O O O O Si O O O O O Si O O Hf O Hf Hf Hf Hf O O O O O O O O O O O Hf O O O O O O O O O O O O O O Hf Hf Hf O O O O O Hf Hf Hf O O O O O Hf Hf Hf Hf Hf Hf O Hf O Hf Hf O O O O O Hf Hf O O Hf O O O O Mo O Mo O O Mo O O O O Mo O Mo O O O O O O O O O Sc O Sc O O Mo", "tags": "01101001111001001110010101100011110000111111101110000111000000000011100122111121112121122122212112121221121221212121121212212222112211112122211211111111111111111111111111111", "positions_angstrom": [[1.5, 6.109, 8.458], [9.687, 4.358, 12.058], [0.401, 9.916, 11.743], [9.453, 1.032, 5.131], [8.982, 8.618, 11.325], [4.208, 8.184, 6.136], [9.647, 2.476, 5.926], [10.152, 4.668, 10.507], [9.899, 8.951, 12.678], [0.198, 7.806, 13.448], [7.542, 4.154, 9.399], [3.072, 6.487, 8.325], [7.533, 4.379, 7.828], [8.537, 0.647, 16.304], [8.498, 3.562, 5.513], [2.8, 2.696, 7.45], [2.082, 1.569, 9.681], [0.448, 2.13, 11.813], [5.565, 7.435, 11.337], [9.347, 2.106, 7.489], [7.524, 4.675, 6.241], [9.526, 2.748, 12.37], [7.769, 8.031, 7.57], [3.956, 3.872, 13.879], [6.704, 9.218, 7.6], [0.237, 7.051, 8.812], [5.281, 6.93, 14.768], [3.265, 4.152, 5.366], [8.193, 6.123, 5.857], [9.105, 8.671, 5.33], [1.686, 2.635, 10.855], [5.645, 2.59, 12.267], [9.344, 0.259, 9.6], [6.665, 1.991, 11.17], [9.963, 10.041, 5.643], [0.976, 9.902, 5.123], [5.645, 8.907, 6.415], [2.952, 1.328, 8.315], [6.099, 0.547, 10.736], [3.072, 2.921, 11.632], [6.133, 5.942, 11.493], [4.009, 7.842, 11.004], [10.039, 9.51, 10.397], [4.363, 3.578, 12.36], [9.997, 6.185, 9.979], [2.338, 2.895, 5.894], [1.612, 4.156, 16.304], [3.574, 6.826, 9.814], [7.059, 5.447, 10.261], [3.351, 7.867, 7.49], [0.69, 3.065, 5.762], [9.98, 10.101, 7.265], [4.397, 5.188, 6.004], [5.085, 10.267, 9.746], [5.922, 9.122, 8.989], [1.136, 4.055, 10.262], [5.934, 4.643, 5.801], [2.359, 10.478, 5.738], [3.961, 5.355, 7.573], [3.424, 9.337, 5.316], [2.252, 0.192, 7.37], [2.692, 1.472, 5.144], [4.458, 0.77, 8.579], [8.807, 7.499, 6.463], [10.143, 7.243, 7.326], [4.354, 6.725, 5.389], [0.415, 8.538, 9.43], [9.086, 3.785, 9.683], [6.621, 2.897, 9.815], [9.003, 0.622, 8.046], [7.481, 0.161, 7.617], [3.079, 7.635, 12.284], [3.939, 5.06, 24.448], [5.089, 3.309, 24.873], [7.732, 4.762, 20.561], [6.187, 4.322, 17.558], [8.38, 7.245, 17.556], [0.215, 9.92, 19.294], [10.339, 3.319, 24.877], [1.398, 10.292, 21.176], [1.494, 6.546, 21.176], [5.229, 2.621, 16.65], [2.647, 3.317, 24.824], [6.58, 3.176, 21.264], [5.41, 5.061, 23.059], [4.002, 2.918, 20.675], [6.895, 6.934, 21.093], [5.409, 8.562, 23.056], [10.336, 10.318, 24.872], [2.994, 8.785, 20.849], [7.894, 10.316, 24.822], [7.936, 8.566, 22.865], [5.41, 1.564, 23.054], [9.862, 8.406, 18.066], [2.645, 10.314, 24.819], [9.26, 2.493, 13.958], [6.805, 4.668, 15.561], [2.689, 1.569, 22.864], [8.846, 6.182, 19.344], [2.687, 8.568, 22.86], [9.873, 8.421, 20.559], [5.086, 10.313, 24.869], [5.084, 6.811, 24.871], [3.925, 0.092, 20.731], [7.943, 8.888, 20.689], [1.275, 10.319, 23.346], [2.301, 1.643, 20.613], [7.938, 5.065, 22.867], [10.335, 6.815, 24.873], [1.745, 8.493, 19.358], [7.893, 6.819, 24.822], [4.858, 4.956, 11.662], [6.528, 3.313, 23.347], [5.518, 1.522, 20.802], [1.278, 3.319, 23.348], [6.599, 10.315, 21.262], [5.892, 1.252, 18.847], [7.939, 1.568, 22.866], [0.596, 1.509, 19.456], [7.896, 3.316, 24.824], [3.12, 4.855, 20.813], [3.937, 8.562, 24.445], [9.188, 8.566, 24.45], [5.645, 6.994, 19.36], [6.524, 6.813, 23.348], [9.191, 5.065, 24.451], [2.643, 6.818, 24.815], [3.942, 1.562, 24.448], [4.11, 7.11, 20.683], [9.194, 2.205, 19.308], [6.526, 10.314, 23.347], [0.159, 8.568, 23.06], [7.676, 3.562, 18.674], [1.639, 3.466, 21.212], [9.204, 3.462, 20.765], [0.457, 0.828, 14.858], [9.191, 1.568, 24.451], [0.368, 6.85, 19.542], [0.161, 1.572, 23.06], [2.688, 5.063, 22.862], [1.273, 6.817, 23.344], [8.83, 0.224, 19.707], [4.232, 4.886, 16.951], [0.159, 5.067, 23.058], [9.379, 5.53, 16.692], [6.805, 6.24, 14.687], [0.364, 4.634, 18.957], [2.972, 6.289, 17.27], [4.04, 7.519, 17.935], [8.983, 9.812, 13.722], [0.095, 4.357, 17.258], [7.925, 7.4, 15.481], [8.205, 2.015, 11.71], [3.025, 1.522, 15.942], [7.113, 8.388, 18.909], [4.565, 1.148, 17.599], [4.607, 10.075, 16.987], [1.731, 0.226, 15.799], [1.09, 10.343, 17.39], [9.855, 2.756, 17.336], [2.38, 9.316, 14.959], [5.73, 5.011, 19.553], [6.532, 6.305, 17.557], [2.832, 5.275, 18.961], [1.202, 6.594, 17.602], [6.83, 0.993, 14.284], [3.97, 9.426, 10.566], [2.092, 7.629, 13.898], [2.74, 6.515, 15.513], [3.487, 3.504, 15.657], [3.14, 1.456, 18.61], [7.067, 5.926, 12.88], [8.476, 0.862, 14.615]]}, "structure_after_r2SCAN": {"cell_angstrom": [10.5, 10.5, 30.0], "elements": "O O O O O Si Si Si Si O Si Si O O O O O O O O Si Si O O Si Si O O O O Si O O Si Si O O Si O O Si Si Si Si O Si O O O O O O Si Si O O O Si O O O O O Si O O O O O Si O O Hf O Hf Hf Hf Hf O O O O O O O O O O O Hf O O O O O O O O O O O O O O Hf Hf Hf O O O O O Hf Hf Hf O O O O O Hf Hf Hf Hf Hf Hf O Hf O Hf Hf O O O O O Hf Hf O O Hf O O O O Mo O Mo O O Mo O O O O Mo O Mo O O O O O O O O O Sc O Sc O O Mo", "tags": "01101001111001001110010101100011110000111111101110000111000000000011100122111121112121122122212112121221121221212121121212212222112211112122211211111111111111111111111111111", "positions_angstrom": [[1.5, 6.109, 8.458], [9.695, 4.34, 12.047], [0.378, 9.938, 11.749], [9.453, 1.032, 5.131], [8.97, 8.622, 11.344], [4.208, 8.184, 6.136], [9.647, 2.476, 5.926], [10.168, 4.66, 10.5], [9.876, 8.987, 12.696], [0.187, 7.856, 13.475], [7.561, 4.152, 9.395], [3.072, 6.487, 8.325], [7.533, 4.379, 7.828], [8.679, 0.698, 16.374], [8.498, 3.562, 5.513], [2.8, 2.696, 7.45], [2.081, 1.562, 9.677], [0.488, 2.128, 11.816], [5.577, 7.42, 11.349], [9.347, 2.106, 7.489], [7.524, 4.675, 6.241], [9.564, 2.733, 12.372], [7.769, 8.031, 7.57], [3.984, 3.8, 13.87], [6.704, 9.218, 7.6], [0.234, 7.051, 8.814], [5.351, 6.827, 14.773], [3.265, 4.152, 5.366], [8.193, 6.123, 5.857], [9.105, 8.671, 5.33], [1.715, 2.636, 10.848], [5.68, 2.552, 12.269], [9.336, 0.257, 9.601], [6.704, 1.967, 11.169], [9.963, 10.041, 5.643], [0.976, 9.902, 5.123], [5.645, 8.907, 6.415], [2.952, 1.328, 8.315], [6.13, 0.531, 10.72], [3.116, 2.918, 11.593], [6.162, 5.932, 11.494], [4.025, 7.83, 11.003], [10.024, 9.507, 10.406], [4.403, 3.545, 12.352], [10.01, 6.18, 9.988], [2.338, 2.895, 5.894], [1.784, 4.171, 16.353], [3.592, 6.818, 9.81], [7.071, 5.448, 10.244], [3.351, 7.867, 7.49], [0.69, 3.065, 5.762], [9.98, 10.101, 7.265], [4.397, 5.188, 6.004], [5.092, 10.262, 9.743], [5.921, 9.112, 8.986], [1.156, 4.057, 10.271], [5.934, 4.643, 5.801], [2.359, 10.478, 5.738], [3.961, 5.355, 7.573], [3.424, 9.337, 5.316], [2.252, 0.192, 7.37], [2.692, 1.472, 5.144], [4.458, 0.77, 8.579], [8.807, 7.499, 6.463], [10.143, 7.243, 7.326], [4.354, 6.725, 5.389], [0.402, 8.536, 9.441], [9.108, 3.785, 9.666], [6.666, 2.884, 9.825], [9.003, 0.622, 8.046], [7.481, 0.161, 7.617], [3.081, 7.606, 12.269], [3.971, 4.947, 24.433], [5.121, 3.196, 24.857], [7.775, 4.636, 20.518], [6.29, 4.229, 17.47], [8.424, 7.167, 17.52], [0.254, 9.819, 19.285], [10.371, 3.206, 24.861], [1.429, 10.182, 21.165], [1.541, 6.443, 21.147], [5.268, 2.538, 16.679], [2.679, 3.204, 24.808], [6.599, 3.072, 21.244], [5.442, 4.948, 23.044], [4.019, 2.811, 20.625], [6.922, 6.83, 21.077], [5.44, 8.449, 23.041], [10.368, 10.205, 24.856], [3.034, 8.673, 20.839], [7.926, 10.204, 24.807], [7.968, 8.453, 22.85], [5.442, 1.451, 23.038], [9.927, 8.28, 18.066], [2.676, 10.201, 24.804], [9.345, 2.498, 13.969], [6.933, 4.568, 15.491], [2.72, 1.456, 22.849], [8.865, 6.084, 19.326], [2.718, 8.455, 22.844], [9.901, 8.332, 20.558], [5.118, 10.2, 24.854], [5.116, 6.698, 24.856], [3.97, -0.022, 20.797], [7.968, 8.774, 20.672], [1.306, 10.206, 23.331], [2.34, 1.513, 20.6], [7.969, 4.952, 22.852], [10.367, 6.702, 24.857], [1.786, 8.405, 19.345], [7.924, 6.706, 24.807], [4.904, 4.932, 11.679], [6.56, 3.2, 23.332], [5.547, 1.412, 20.788], [1.31, 3.206, 23.333], [6.645, 10.214, 21.246], [5.957, 1.115, 18.841], [7.971, 1.455, 22.85], [0.652, 1.396, 19.426], [7.928, 3.203, 24.808], [3.079, 4.718, 20.776], [3.969, 8.449, 24.43], [9.219, 8.453, 24.435], [5.693, 6.872, 19.317], [6.556, 6.7, 23.332], [9.222, 4.952, 24.436], [2.675, 6.705, 24.8], [3.974, 1.45, 24.432], [4.172, 7.041, 20.641], [9.24, 2.094, 19.226], [6.557, 10.201, 23.331], [0.191, 8.455, 23.045], [7.745, 3.42, 18.588], [1.646, 3.333, 21.192], [9.229, 3.318, 20.704], [0.513, 0.753, 14.795], [9.223, 1.455, 24.436], [0.39, 6.772, 19.524], [0.192, 1.458, 23.045], [2.72, 4.95, 22.847], [1.305, 6.704, 23.328], [8.87, 0.118, 19.661], [4.362, 4.858, 16.824], [0.19, 4.954, 23.043], [9.476, 5.476, 16.716], [6.889, 6.174, 14.668], [0.452, 4.603, 19.032], [3.055, 6.187, 17.213], [4.101, 7.424, 17.9], [8.953, 9.847, 13.733], [0.252, 4.377, 17.306], [8.012, 7.346, 15.436], [8.236, 1.987, 11.739], [3.058, 1.434, 15.992], [7.147, 8.28, 18.891], [4.649, 1.012, 17.583], [4.781, 9.986, 16.877], [1.759, 0.152, 15.784], [1.063, 10.23, 17.336], [10.061, 2.759, 17.343], [2.463, 9.266, 14.957], [5.869, 4.902, 19.471], [6.6, 6.225, 17.482], [3.005, 5.14, 18.906], [1.279, 6.468, 17.62], [6.907, 1.097, 14.438], [3.989, 9.418, 10.577], [2.086, 7.605, 13.877], [2.759, 6.528, 15.486], [3.571, 3.399, 15.655], [3.217, 1.167, 18.625], [7.126, 5.902, 12.85], [8.56, 0.9, 14.683]]}, "run_times": ["melt and quench of 2 cells with the learned potential PET-MAD, 64 runs (173 atoms): 3,276 to 6,754 s each on 4 vCPUs (AMD EPYC).", "r²SCAN relaxation, 128 runs (173 atoms): 110 to 1,056 s each on 16 vCPUs (AMD EPYC, Intel Xeon).", "HSE06 single point, 4 runs (173 atoms): 512 to 878 s each on 16 vCPUs (AMD EPYC, Intel Xeon)."]}